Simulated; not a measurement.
{"material": "amorphous Fe₅₉Co₂₁P₂₀", "nominal_atomic_percent": {"Co": 21.0, "Fe": 59.0, "P": 20.0}, "how_its_cells_were_made": "The learned potential PET-OMat-S 1.0 cooled 4 melts of about 100 atoms (starting temperature 1600 K) at 18 K/ps, with its pressure corrected to DFT's, to 45% of their starting temperature, and then to 300 K in a few ps. VASP, in r²SCAN at one k-point, with collinear spin from a ferromagnetic start, then relaxed each glass's atoms and volume at 0 K. So fast a quench leaves more disorder than a real glass has, and the composition may really crystallise or unmix.", "cell": "Number 4 of 4. One cell's values scatter about the glass's.", "atoms_in_the_cell": {"Co": 22, "Fe": 60, "P": 20}, "structure": {"method": "A learned potential's quench, relaxed in r²SCAN by VASP.", "cubic_cell_side_angstrom": 10.587, "positions_angstrom": {"Co": [[4.01, 0.18, 2.69], [0.63, 1.6, 6.16], [6.41, 0.84, 8.82], [3.26, 9.41, 4.9], [3.07, 5.73, 6.88], [9.75, 7.57, 7.15], [8.1, 9.9, 4.64], [7.1, 6.51, 7.09], [2.85, 1.44, 0.28], [8.74, 1.71, 4.45], [8.87, 5.81, 5.29], [3.23, 1.93, 6.78], [10.36, 0.08, 3.74], [6.63, 0.68, 2.88], [4.53, 2.48, 9.27], [7.51, 8.45, 2.8], [10.57, 0.4, 8.34], [10.35, 8.0, 9.75], [6.38, 4.7, 2.11], [2.02, 4.38, 2.69], [1.89, 1.99, 8.65], [7.5, 0.1, 0.6]], "Fe": [[7.66, 3.95, 6.3], [2.07, 3.32, 4.9], [3.19, 8.43, 7.72], [3.35, 8.34, 2.67], [1.2, 6.41, 8.2], [10.27, 9.94, 6.08], [0.65, 5.79, 5.79], [4.77, 10.37, 6.4], [8.32, 8.35, 0.56], [4.37, 4.22, 3.63], [1.72, 10.15, 9.66], [8.99, 6.41, 2.76], [10.04, 3.55, 5.59], [5.33, 4.2, 7.66], [5.92, 8.73, 7.7], [8.99, 3.56, 9.98], [5.52, 8.93, 1.5], [1.98, 5.69, 0.53], [7.1, 7.55, 4.93], [1.61, 7.95, 5.88], [3.17, 4.49, 9.16], [0.63, 4.33, 9.5], [1.18, 6.77, 3.04], [8.7, 3.87, 3.54], [10.05, 10.19, 0.22], [8.7, 5.9, 0.23], [7.34, 4.93, 8.85], [9.12, 1.79, 1.68], [4.16, 3.75, 0.95], [5.55, 9.42, 4.11], [0.33, 1.94, 10.52], [8.37, 9.47, 8.75], [4.62, 6.4, 0.59], [6.7, 2.69, 0.14], [5.32, 6.84, 3.31], [9.59, 5.11, 7.65], [5.46, 5.51, 5.67], [1.3, 0.21, 1.83], [10.32, 8.61, 2.11], [9.77, 8.0, 4.56], [4.37, 1.56, 4.59], [4.0, 0.25, 8.7], [2.9, 2.24, 2.6], [0.38, 2.4, 3.26], [8.71, 1.21, 9.55], [2.0, 0.75, 4.42], [3.06, 6.13, 4.6], [4.62, 7.7, 5.88], [1.8, 8.18, 0.63], [8.42, 0.97, 6.84], [4.91, 6.47, 8.31], [5.22, 0.86, 0.55], [5.7, 1.98, 6.87], [2.11, 10.49, 6.97], [4.26, 8.59, 9.91], [9.97, 2.66, 7.95], [1.46, 3.9, 7.24], [6.44, 2.98, 4.37], [6.58, 7.24, 9.77], [10.44, 4.33, 1.47]], "P": [[1.26, 9.02, 3.84], [5.29, 2.43, 2.4], [2.98, 6.83, 9.5], [8.22, 3.88, 1.4], [8.09, 8.87, 6.53], [7.51, 2.73, 8.26], [0.04, 6.66, 0.94], [5.44, 4.68, 9.97], [6.63, 0.81, 5.17], [3.38, 6.0, 2.33], [6.76, 6.79, 1.44], [7.0, 5.27, 4.15], [0.18, 4.82, 3.79], [8.58, 6.94, 8.87], [1.91, 3.42, 0.66], [4.11, 3.73, 5.83], [8.7, 10.24, 2.4], [6.29, 9.5, 9.85], [3.31, 9.91, 0.8], [0.8, 8.82, 7.94]]}}, "density": {"method": "The volume that VASP's r²SCAN gave after the learned potential's quench.", "known_error": "Against 31 measured amorphous metals it was 3% high on average, and its root-mean-square error in a change was 9%.", "g_per_cm3": 7.37}}